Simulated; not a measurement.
{"subject": "A step of wet etching: the Si–O bond of Si(OH)₃–OZr(OH)₃, attacked in water by HF, with 3 further water molecules", "context": "The cluster is a free molecule that stands for one site of a silicate of Zr, with no lattice to hold it. A metal starts with at most four neighbours here, fewer than it has in many solids, and so may react far more easily than its film. Its levels include its uptake of water, which is taken to be fast, so they aren't like for like with a nonmetal's. It can take up only the case's own few waters, which it shares with any second metal, so it may still have too few. The etchant is met in dilute HF. Clusters and etchants are crossed systematically, so this needn't be a workable etch, and one step's rate isn't a film's etch rate.", "cluster_smiles": "[OH][Zr]([OH])([OH])[O:2][Si:1](O)(O)O", "etchant_smiles": "[FH:3]", "numbered_atoms": "1 is the centre, 2 leaves it, and 3 or an atom like it attacks. Protons on N, O, S and halogens are free to move, so the names are of the starting forms.", "total_charge": 0, "method": {"search": "A learned potential (OrbMol-v2), with a correction for the solvent that we fitted to DFT, searched at random for the complexes, intermediates and saddles, with protons passing directly or by way of the other molecules. It kept only paths on which the named etchant breaks the named bond, though a water may bind the centre too, and which leave the cluster's other bonds whole. So an attack by another of the molecules, on another bond or on a capping group may be faster. It also left out structures with a further bridge to a metal, which can be much lower. Most of that search ran on a quicker network that we taught to copy the potential, which then refined the lowest. A second search tried more of the waters on each metal, and other ways of sharing them and their protons, at the minima and saddles of the likelier paths, and a third did so again at those that then seemed to decide the barrier. DFT converged those that seemed clearly lower, and ωB97M-V chose among them. B3LYP-D4 binds each of a metal's ligands about 10 kJ/mol more weakly than ωB97M-V. That, and its liking for H₃O⁺, were then allowed for in choosing those forms, the paths and the side wells. All structures are closed shells, so no path by way of radicals, or of the solid's own electrons and holes, was searched.", "structures_and_vibrations": "B3LYP-D4 in PySCF, in a C-PCM continuum of water with SMD's radii (but at least 2 Å for metals), then converged the lowest candidates, followed each saddle downhill to both its ends by relaxations in short steps, and gave the vibrations, by differences of its forces. Its basis is def2-SVP on H to F, and def2-TZVP on heavier atoms without the main groups' f functions, with diffuse functions on N, chalcogens and halogens. Every structure, vibration and energy here is from DFT or beyond. ", "energies": "Final energies are single points by PySCF, in the def2-TZVPD basis with density fitting, in SMD's continuum of water at 25 °C, with SMD18's radii for Br and I and at least 2 Å for each metal. Elements past Kr have def2's scalar-relativistic core potentials, and there is no other relativity, no spin–orbit coupling and no counterpoise correction. The second continuum is C-PCM, with 1.2 times the van der Waals radii (1.32 Å for H, and at least 2.4 Å for metals) and no surface tensions. The values in a vacuum are on the same structures. There most ions with two or more negative charges don't bind their last electrons, which only the basis holds in. CCSD(T) is a composite estimate of its basis limit in a vacuum, with ωB97M-V's solvation energy added: Hartree–Fock in quadruple zeta, MP2's correlation extrapolated from triple and quadruple zeta (both by PySCF), and Psi4's DLPNO-CCSD(T) less its local MP2 in triple zeta, with its normal cut-offs, but for a tight one on pairs and looser ones on triples. The bases are jun-cc-pV(n+d)Z for H, B to F and Al to Cl, cc-pwCVnZ for the d block, and aug-cc-pwCVnZ less its highest diffuse shell for the heavier p block, with core potentials from Cu on. The d block's outer cores and the heavier p block's d shells are correlated, and other cores are frozen. On 14 small reactions of ours, the local approximation was 0.014 eV (0.6% of their mean size) from canonical CCSD(T) on average, and at most 0.04 eV (3%), and bound every complex a little too weakly.", "charges_and_bond_orders": "Charges, Wiberg's bond orders (both in intrinsic atomic orbitals) and frontier levels are ωB97M-V's in SMD. Atoms are numbered by their lines in that point's own structure, and angles are in degrees.", "free_energies": "A free energy adds to each method's energy the zero-point and thermal terms of a rigid rotor and harmonic oscillator, with Grimme's free-rotor entropy for soft modes, at 1 mol/L. Each state is the lowest arrangement that was found for it, with no symmetry number or entropy of conformers, so values are for one bond. Changes of conformer and of hydrogen bonds, the moves of protons away from an intermediate's centre or within the reactants' and products' complexes, and a metal's uptake of water are all taken to be fast.", "barriers_and_rates": "The barrier is the largest rise in free energy along the path, from the separate reactants, their complex, or any intermediate that is reached before that rise's top. B3LYP-D4, with estimated thermal terms, judges which minima off the path are so reached. But where such a minimum seemed deep enough to raise the barrier, and its way in lay within about 30 kJ/mol of that top, ωB97M-V at 25 °C settles it for all methods. Every method's barrier is along the path that is lowest by ωB97M-V, which needn't be its own lowest. Rates are Eyring's, with no tunnelling or recrossing. The continuum is that of pure water at 25 °C at every temperature, which is a rough stand-in for a hot or concentrated bath, and its own entropy is counted in the energy. Bringing molecules together costs a gas's entropy here, so a barrier from the separate reactants probably grows too fast with temperature, by roughly 15 kJ/mol in 100 K, and these rates give no reliable activation energy."}, "known_errors": "These calculations missed their check against measurements, in every method. On 31 measured rates of molecules in water, ωB97M-V's barriers are 13 kJ/mol (17%) off on average, which is over a hundredfold in rate. It orders 49 of 53 clearly different pairs of molecules' rates rightly, but its differences are about as far off as the measured ones are large. Against 19 etch rates of Si, Ge and their compounds, each taken as one site's barrier, it's 27 kJ/mol (30%) off, and orders only 16 of 21 clear pairs rightly, so it doesn't predict selectivities. Its 22 activation energies are 30 kJ/mol (51%) too low on average. No molecule tested an oxidation, fluoride's attack on Si, or any bond of Si or Ge but Si–O, and nothing tested HfO₂, ZrO₂, a low-k film or any III–V compound but AlN. For Si–O bonds, ωB97M-V's barriers are 13 kJ/mol (19%) too high on average for four methylsiloxanes with H₃O⁺ and OH⁻, but 30 (30%) too low against six etch rates of silica. In our own tests, three new searches in place of the one, with an earlier and less thorough way of following them up, moved 102 barriers by 4 kJ/mol (6%) on average, 13 of them by over 10, and by at most 26. Converging and vibrating the structures again in a triple-zeta basis on every atom moved 21 smaller cases' barriers by 1.2 kJ/mol (1.4%) on average, and by at most 4. The forces leave out the grid's response. Adding it, on a finer grid, moved 34 structures' free energies by 0.3 kJ/mol on average (0.4% of a typical barrier), and by at most 3.", "separate_reactants": {"about": "The zero of every level is the cluster alone at 1 mol/L, and the etchant together with its waters at 1 mol/L, each in the continuum. Its metal has taken up no more water there, so the other levels include any that it then binds.", "cluster": {"centre": "Si2", "centre's_charge": 1.95, "centre's_neighbours": [{"atoms": "Si2–O5", "group": "O(Zr), which leaves", "length_ang": 1.606, "bond_order": 0.8, "charge": -0.96, "hydrogen_bonds_accepted": 0}, {"atoms": "Si2–O1", "group": "OH", "length_ang": 1.646, "bond_order": 0.73, "charge": -0.92, "hydrogen_bonds_accepted": 0, "angle_from_the_leaving_atom": 112}, {"atoms": "Si2–O3", "group": "OH", "length_ang": 1.641, "bond_order": 0.73, "charge": -0.93, "hydrogen_bonds_accepted": 0, "angle_from_the_leaving_atom": 114}, {"atoms": "Si2–O4", "group": "OH", "length_ang": 1.641, "bond_order": 0.73, "charge": -0.92, "hydrogen_bonds_accepted": 0, "angle_from_the_leaving_atom": 107}], "highest_filled_eV": -11.077, "lowest_empty_eV": 0.472, "imaginary_modes_counted_as_real_per_cm": ["19i"]}, "etchant_with_its_waters": {"molecules": "HF + 3 H₂O", "highest_filled_eV": -11.694}}, "mechanism": "associative: the centre takes a new group, and the bond breaks afterwards", "lowest_path_found": [{"point": "the reactants' complex", "molecules": "SiZrH₁₁O₉⁺ + F⁻ + H₂O", "free_energy_at_25_C_kJ_per_mol": {"ωB97M-V": -55.0, "PBE0-D3(BJ)": -41.9, "r²SCAN-D4": -55.7, "LC-ωPBE-D3(BJ)": -50.4, "ωB97M-V in C-PCM": -68.8}, "energy_without_thermal_terms_by_ωB97M-V_kJ_per_mol": -130.2, "centre": "Si6", "centre's_charge": 1.92, "centre's_neighbours": [{"atoms": "Si6–O5", "group": "O(Zr), which leaves", "length_ang": 1.615, "bond_order": 0.78, "charge": -0.94, "hydrogen_bonds_accepted": 0}, {"atoms": "Si6–O7", "group": "OH", "length_ang": 1.647, "bond_order": 0.73, "charge": -0.94, "hydrogen_bonds_accepted": 0, "angle_from_the_leaving_atom": 111}, {"atoms": "Si6–O8", "group": "OH", "length_ang": 1.64, "bond_order": 0.75, "charge": -0.96, "hydrogen_bonds_accepted": 0, "angle_from_the_leaving_atom": 111}, {"atoms": "Si6–O9", "group": "OH", "length_ang": 1.641, "bond_order": 0.73, "charge": -0.92, "hydrogen_bonds_accepted": 0, "angle_from_the_leaving_atom": 108}]}, {"point": "saddle 1", "what": "Between the two ends of its descents, Si6–F10 forms and H22 moves from F10 to O5.", "unstable_mode_per_cm": "183i", "that_mode_mostly_changes": ["Si6–F10"], "free_energy_at_25_C_kJ_per_mol": {"ωB97M-V": 9.8, "PBE0-D3(BJ)": 27.9, "r²SCAN-D4": 10.0, "LC-ωPBE-D3(BJ)": 16.9, "ωB97M-V in C-PCM": -1.3}, "energy_without_thermal_terms_by_ωB97M-V_kJ_per_mol": -72.9, "centre": "Si6", "centre's_charge": 1.92, "centre's_neighbours": [{"atoms": "Si6–O5", "group": "OH(Zr), which leaves", "length_ang": 1.696, "bond_order": 0.61, "charge": -0.84, "hydrogen_bonds_accepted": 0}, {"atoms": "Si6–O7", "group": "OH", "length_ang": 1.645, "bond_order": 0.73, "charge": -0.96, "hydrogen_bonds_accepted": 0, "angle_from_the_leaving_atom": 100}, {"atoms": "Si6–O8", "group": "OH", "length_ang": 1.663, "bond_order": 0.69, "charge": -0.89, "hydrogen_bonds_accepted": 1, "angle_from_the_leaving_atom": 111}, {"atoms": "Si6–O9", "group": "OH", "length_ang": 1.638, "bond_order": 0.77, "charge": -0.9, "hydrogen_bonds_accepted": 0, "angle_from_the_leaving_atom": 120}, {"atoms": "Si6–F10", "group": "F", "length_ang": 2.259, "bond_order": 0.2, "charge": -0.71, "hydrogen_bonds_accepted": 1, "angle_from_the_leaving_atom": 78}]}, {"point": "intermediate 1", "what": "an adduct", "molecules": "SiZrH₁₁O₉F + H₂O", "free_energy_at_25_C_kJ_per_mol": {"ωB97M-V": -33.1, "PBE0-D3(BJ)": -13.4, "r²SCAN-D4": -30.8, "LC-ωPBE-D3(BJ)": -26.1, "ωB97M-V in C-PCM": -48.9}, "energy_without_thermal_terms_by_ωB97M-V_kJ_per_mol": -121.3, "centre": "Si6", "centre's_charge": 1.91, "centre's_neighbours": [{"atoms": "Si6–O5", "group": "OH(Zr), which leaves", "length_ang": 1.826, "bond_order": 0.46, "charge": -0.84, "hydrogen_bonds_accepted": 0}, {"atoms": "Si6–O7", "group": "OH", "length_ang": 1.674, "bond_order": 0.71, "charge": -0.92, "hydrogen_bonds_accepted": 0, "angle_from_the_leaving_atom": 87}, {"atoms": "Si6–O8", "group": "OH", "length_ang": 1.655, "bond_order": 0.74, "charge": -0.94, "hydrogen_bonds_accepted": 0, "angle_from_the_leaving_atom": 91}, {"atoms": "Si6–O9", "group": "OH", "length_ang": 1.707, "bond_order": 0.62, "charge": -0.86, "hydrogen_bonds_accepted": 2, "angle_from_the_leaving_atom": 87}, {"atoms": "Si6–F10", "group": "F", "length_ang": 1.713, "bond_order": 0.5, "charge": -0.65, "hydrogen_bonds_accepted": 0, "angle_from_the_leaving_atom": 177}]}, {"point": "saddle 2", "what": "Between the two ends of its descents, Si6–O5 breaks.", "unstable_mode_per_cm": "164i", "that_mode_mostly_changes": ["O5–Si6"], "free_energy_at_25_C_kJ_per_mol": {"ωB97M-V": -12.0, "PBE0-D3(BJ)": 8.3, "r²SCAN-D4": -9.9, "LC-ωPBE-D3(BJ)": -2.2, "ωB97M-V in C-PCM": -27.3}, "energy_without_thermal_terms_by_ωB97M-V_kJ_per_mol": -89.0, "centre": "Si6", "centre's_charge": 1.94, "centre's_neighbours": [{"atoms": "Si6–O5", "group": "OH(Zr), which leaves", "length_ang": 2.237, "bond_order": 0.24, "charge": -0.82, "hydrogen_bonds_accepted": 0}, {"atoms": "Si6–O7", "group": "OH", "length_ang": 1.639, "bond_order": 0.74, "charge": -0.92, "hydrogen_bonds_accepted": 1, "angle_from_the_leaving_atom": 86}, {"atoms": "Si6–O8", "group": "OH", "length_ang": 1.65, "bond_order": 0.74, "charge": -0.91, "hydrogen_bonds_accepted": 0, "angle_from_the_leaving_atom": 84}, {"atoms": "Si6–O9", "group": "OH", "length_ang": 1.652, "bond_order": 0.73, "charge": -0.92, "hydrogen_bonds_accepted": 0, "angle_from_the_leaving_atom": 83}, {"atoms": "Si6–F10", "group": "F", "length_ang": 1.649, "bond_order": 0.55, "charge": -0.63, "hydrogen_bonds_accepted": 0, "angle_from_the_leaving_atom": 177}]}, {"point": "the products' complex", "molecules": "ZrH₈O₆ + SiH₃O₃F + H₂O", "free_energy_at_25_C_kJ_per_mol": {"ωB97M-V": -30.3, "PBE0-D3(BJ)": -18.3, "r²SCAN-D4": -34.6, "LC-ωPBE-D3(BJ)": -22.2, "ωB97M-V in C-PCM": -45.9}, "energy_without_thermal_terms_by_ωB97M-V_kJ_per_mol": -107.9, "centre": "Si6", "centre's_charge": 1.99, "centre's_neighbours": [{"atoms": "Si6–O5", "group": "OH(Zr), which leaves", "length_ang": 3.516, "bond_order": 0, "charge": -0.83, "hydrogen_bonds_accepted": 1}, {"atoms": "Si6–O7", "group": "OH", "length_ang": 1.627, "bond_order": 0.77, "charge": -0.95, "hydrogen_bonds_accepted": 0}, {"atoms": "Si6–O8", "group": "OH", "length_ang": 1.627, "bond_order": 0.77, "charge": -0.95, "hydrogen_bonds_accepted": 0}, {"atoms": "Si6–O9", "group": "OH", "length_ang": 1.626, "bond_order": 0.77, "charge": -0.95, "hydrogen_bonds_accepted": 0}, {"atoms": "Si6–F10", "group": "F", "length_ang": 1.606, "bond_order": 0.62, "charge": -0.59, "hydrogen_bonds_accepted": 0}]}], "barrier": {"at_25_C_kJ_per_mol": {"ωB97M-V": 64.8, "PBE0-D3(BJ)": 69.8, "r²SCAN-D4": 65.8, "LC-ωPBE-D3(BJ)": 67.3, "ωB97M-V in C-PCM": 67.6}, "range_over_the_methods_kJ_per_mol": 5.0, "that_range_as_percent_of_ωB97M-V's_barrier": 8, "by_ωB97M-V_it_runs": "from the reactants' complex to saddle 1", "its_parts_by_ωB97M-V_kJ_per_mol": {"energy_in_a_vacuum": 26.7, "the_continuum": 30.6, "zero_point_energy": 2.2, "thermal_enthalpy": -4.0, "minus_T_times_entropy": 9.3}, "the_same_rise_by_the_structures'_B3LYP-D4_kJ_per_mol": 80.8}, "rates": [{"celsius": 25, "barrier_by_ωB97M-V_kJ_per_mol": 64.8, "log10_of_the_rate_per_second_with_1_mol_per_L_of_etchant": {"ωB97M-V": 1.4, "PBE0-D3(BJ)": 0.6, "r²SCAN-D4": 1.3, "LC-ωPBE-D3(BJ)": 1.0, "ωB97M-V in C-PCM": 1.0}}, {"celsius": 80, "barrier_by_ωB97M-V_kJ_per_mol": 66.2, "log10_of_the_rate_per_second_with_1_mol_per_L_of_etchant": {"ωB97M-V": 3.1, "PBE0-D3(BJ)": 2.3, "r²SCAN-D4": 2.9, "LC-ωPBE-D3(BJ)": 2.7, "ωB97M-V in C-PCM": 2.7}}], "another_path": {"mechanism": "associative: the centre takes a new group, and the bond breaks afterwards", "points": ["the reactants' complex", {"point": "saddle 3", "what": "Between the two ends of its descents, Si6–F10 forms.", "unstable_mode_per_cm": "158i", "that_mode_mostly_changes": ["Si6–F10"], "free_energy_at_25_C_kJ_per_mol": {"ωB97M-V": -11.9, "PBE0-D3(BJ)": 6.3, "r²SCAN-D4": -12.1, "LC-ωPBE-D3(BJ)": -4.4, "ωB97M-V in C-PCM": -30.3}, "energy_without_thermal_terms_by_ωB97M-V_kJ_per_mol": -98.8, "centre": "Si6", "centre's_charge": 1.89, "centre's_neighbours": [{"atoms": "Si6–O5", "group": "O(Zr), which leaves", "length_ang": 1.625, "bond_order": 0.76, "charge": -0.96, "hydrogen_bonds_accepted": 0}, {"atoms": "Si6–O7", "group": "OH", "length_ang": 1.658, "bond_order": 0.73, "charge": -0.92, "hydrogen_bonds_accepted": 0, "angle_from_the_leaving_atom": 122}, {"atoms": "Si6–O8", "group": "OH", "length_ang": 1.707, "bond_order": 0.61, "charge": -0.9, "hydrogen_bonds_accepted": 1, "angle_from_the_leaving_atom": 97}, {"atoms": "Si6–O9", "group": "OH", "length_ang": 1.681, "bond_order": 0.67, "charge": -0.9, "hydrogen_bonds_accepted": 1, "angle_from_the_leaving_atom": 115}, {"atoms": "Si6–F10", "group": "F", "length_ang": 2.102, "bond_order": 0.26, "charge": -0.67, "hydrogen_bonds_accepted": 1, "angle_from_the_leaving_atom": 86}]}, {"point": "intermediate 2", "what": "an adduct", "molecules": "SiZrH₁₁O₉F + H₂O", "free_energy_at_25_C_kJ_per_mol": {"ωB97M-V": -18.8, "PBE0-D3(BJ)": -0.9, "r²SCAN-D4": -19.6, "LC-ωPBE-D3(BJ)": -11.3, "ωB97M-V in C-PCM": -36.9}, "energy_without_thermal_terms_by_ωB97M-V_kJ_per_mol": -107.2, "centre": "Si6", "centre's_charge": 1.88, "centre's_neighbours": [{"atoms": "Si6–O5", "group": "O(Zr), which leaves", "length_ang": 1.647, "bond_order": 0.72, "charge": -0.96, "hydrogen_bonds_accepted": 0}, {"atoms": "Si6–O7", "group": "OH", "length_ang": 1.7, "bond_order": 0.64, "charge": -0.9, "hydrogen_bonds_accepted": 1, "angle_from_the_leaving_atom": 115}, {"atoms": "Si6–O8", "group": "OH", "length_ang": 1.677, "bond_order": 0.71, "charge": -0.92, "hydrogen_bonds_accepted": 0, "angle_from_the_leaving_atom": 123}, {"atoms": "Si6–O9", "group": "OH", "length_ang": 1.763, "bond_order": 0.54, "charge": -0.89, "hydrogen_bonds_accepted": 1, "angle_from_the_leaving_atom": 92}, {"atoms": "Si6–F10", "group": "F", "length_ang": 1.81, "bond_order": 0.42, "charge": -0.63, "hydrogen_bonds_accepted": 1, "angle_from_the_leaving_atom": 91}]}, {"point": "saddle 4", "what": "Between the two ends of its descents, H20 moves from O13 to O5 and H22 moves from O11 to O13.", "unstable_mode_per_cm": "467i", "that_mode_mostly_changes": ["O11–H22", "O5–H20", "O13–H22"], "free_energy_at_25_C_kJ_per_mol": {"ωB97M-V": 13.1, "PBE0-D3(BJ)": 24.8, "r²SCAN-D4": 2.4, "LC-ωPBE-D3(BJ)": 15.7, "ωB97M-V in C-PCM": -7.5}, "energy_without_thermal_terms_by_ωB97M-V_kJ_per_mol": -68.9, "centre": "Si6", "centre's_charge": 1.9, "centre's_neighbours": [{"atoms": "Si6–O5", "group": "O(Zr), which leaves", "length_ang": 1.72, "bond_order": 0.59, "charge": -0.96, "hydrogen_bonds_accepted": 1}, {"atoms": "Si6–O7", "group": "OH", "length_ang": 1.68, "bond_order": 0.7, "charge": -0.93, "hydrogen_bonds_accepted": 0, "angle_from_the_leaving_atom": 92}, {"atoms": "Si6–O8", "group": "OH", "length_ang": 1.701, "bond_order": 0.64, "charge": -0.88, "hydrogen_bonds_accepted": 1, "angle_from_the_leaving_atom": 91}, {"atoms": "Si6–O9", "group": "OH", "length_ang": 1.702, "bond_order": 0.64, "charge": -0.87, "hydrogen_bonds_accepted": 1, "angle_from_the_leaving_atom": 92}, {"atoms": "Si6–F10", "group": "F", "length_ang": 1.766, "bond_order": 0.46, "charge": -0.67, "hydrogen_bonds_accepted": 0, "angle_from_the_leaving_atom": 179}], "other_changing_bonds": [{"atoms": "O5–H20", "length_ang": 1.413, "bond_order": 0.25}, {"atoms": "O11–H22", "length_ang": 1.358, "bond_order": 0.3}, {"atoms": "O13–H20", "length_ang": 1.085, "bond_order": 0.56}, {"atoms": "O13–H22", "length_ang": 1.103, "bond_order": 0.53}]}, "intermediate 1", "saddle 2", "the products' complex"], "barrier_at_25_C_kJ_per_mol": {"ωB97M-V": 68.1, "PBE0-D3(BJ)": 66.7, "r²SCAN-D4": 58.2, "LC-ωPBE-D3(BJ)": 66.1, "ωB97M-V in C-PCM": 61.3}}, "net_reaction": {"about": "That bond's reaction with the neutral reagent, between separate molecules in the continuum with no explicit water, each at 1 mol/L but for water, which is pure. Against eight measured equilibria, ωB97M-V's net reactions are 28 kJ/mol (109%) too favourable for the four in which HF replaces a borate's OH, and 6 (47%) off on average for the rest. Against the NBS tables (Wagman et al., J. Phys. Chem. Ref. Data 11, Suppl. 2, 1982), ωB97M-V in SMD hydrates a lone HF 14 kJ/mol (43%) too weakly, and a water 4 kJ/mol (16%) too strongly, which by itself makes the side with HF too high.", "smiles": "F + O[Si](O)(O)[O][Zr]([OH])([OH])[OH] >> O[Si](O)(O)F + [OH][Zr]([OH])([OH])[OH]", "free_energy_at_25_C_kJ_per_mol": {"ωB97M-V": -21.4, "PBE0-D3(BJ)": -19.5, "r²SCAN-D4": -25.3, "LC-ωPBE-D3(BJ)": -18.1, "CCSD(T)": -19.3, "ωB97M-V in C-PCM": -19.4}, "energy_without_thermal_terms_by_ωB97M-V_kJ_per_mol": -6.9}, "starts_in_the_search": 10301, "series": ["Si(OH)₃ bound to a metal through O, in which what changes is the group that leaves", "Si(OH)₃–OZr(OH)₃ with each etchant"], "structures_ang": {"the separate cluster": ["O 0.551 -0.863 -2.465", "Si 1.093 -1.087 -0.927", "O 0.850 -2.677 -0.603", "O 2.706 -0.822 -0.790", "O 0.374 -0.093 0.111", "Zr -0.959 0.975 1.136", "O -1.797 2.242 -0.129", "O -0.093 1.883 2.666", "O -2.342 -0.222 1.905", "H 0.480 0.044 -2.799", "H -1.749 3.208 -0.177", "H 3.302 -1.321 -1.368", "H -0.033 -3.050 -0.747", "H 0.793 2.274 2.696", "H -3.176 -0.490 1.492"], "the reactants' complex": ["O -1.773 -2.353 -1.520", "Zr -0.227 -1.481 -0.622", "O 1.241 -2.382 -1.595", "O -1.501 -0.616 1.014", "O -0.211 0.336 -1.447", "Si -0.050 1.939 -1.555", "O 1.388 2.434 -0.922", "O -1.301 2.704 -0.822", "O -0.048 2.342 -3.146", "F -1.417 1.794 1.610", "O -0.313 -3.212 0.927", "O 1.376 -0.868 0.913", "O 1.143 1.646 1.727", "H -2.724 -2.311 -1.353", "H 2.182 -2.568 -1.484", "H -1.650 -1.135 1.819", "H 1.484 2.265 0.043", "H -1.438 2.434 0.128", "H 0.069 3.272 -3.386", "H 0.154 1.774 1.819", "H 0.437 -3.315 1.535", "H -0.510 -4.099 0.584", "H 1.335 0.062 1.281", "H 2.292 -1.013 0.630", "H -1.491 0.374 1.282", "H 1.552 1.978 2.540"], "saddle 1": ["O -1.584 0.501 2.794", "Zr -0.208 -0.501 1.790", "O 0.857 -1.229 3.271", "O 1.433 -1.163 0.292", "O -1.112 0.329 -0.214", "Si -1.182 -0.369 -1.758", "O -1.920 -1.792 -1.389", "O 0.329 -0.868 -2.241", "O -2.224 0.231 -2.869", "F -0.239 1.640 -2.178", "O -1.200 -2.163 1.171", "O 1.037 1.365 1.545", "O 1.858 2.154 -0.787", "H -2.308 1.090 2.544", "H 1.618 -1.812 3.399", "H 1.213 -1.146 -0.671", "H -1.737 -2.094 -0.462", "H 0.861 -0.139 -2.600", "H -1.924 1.087 -3.215", "H 1.078 1.967 -1.389", "H -0.821 -3.041 1.327", "H -0.851 1.265 -0.302", "H 1.384 1.673 0.640", "H 0.761 2.157 2.033", "H 2.300 -0.735 0.379", "H 2.579 1.592 -1.112"], "intermediate 1": ["O 3.407 0.077 -0.940", "Zr 1.435 -0.143 -1.123", "O 1.194 0.298 -3.044", "O 1.311 -2.170 -1.162", "O -0.720 -0.346 -0.601", "Si -1.744 -1.248 0.612", "O -3.083 -0.749 -0.260", "O -0.926 -2.656 0.318", "O -1.112 -0.204 1.805", "F -2.727 -2.026 1.779", "O -0.806 2.477 1.196", "O 1.474 -0.057 1.169", "O 0.966 2.070 -0.728", "H 3.991 0.028 -0.171", "H 1.020 1.105 -3.545", "H 2.058 -2.742 -0.936", "H -3.925 -1.018 0.134", "H -0.140 -2.577 -0.274", "H -1.428 -0.388 2.703", "H -1.020 1.550 1.456", "H -1.207 0.414 -0.957", "H -1.643 2.855 0.885", "H 2.025 0.602 1.618", "H 0.576 -0.042 1.594", "H 0.747 2.612 -1.502", "H 0.279 2.280 -0.024"], "saddle 2": ["O -0.924 1.215 -0.999", "Zr 0.018 -0.561 -1.419", "O 1.542 -1.792 -1.858", "O 1.740 0.532 -0.290", "O -0.645 -1.301 0.417", "Si -1.330 -0.452 2.369", "O -1.365 0.999 1.607", "O -2.600 -1.486 2.167", "O 0.129 -1.016 2.899", "F -1.814 0.087 3.851", "O -1.380 -1.415 -2.575", "O 0.829 0.678 -3.220", "O 1.124 2.235 1.686", "H -0.546 2.102 -1.068", "H 2.502 -1.684 -1.889", "H 1.549 1.193 0.434", "H -1.271 1.052 0.612", "H -2.645 -1.917 1.301", "H 0.707 -1.342 2.195", "H -0.566 -2.265 0.499", "H -1.267 -2.134 -3.213", "H 1.073 3.163 1.411", "H 1.742 0.520 -3.509", "H 0.712 1.642 -3.204", "H 2.497 0.004 0.004", "H 0.190 1.944 1.792"], "the products' complex": ["O -0.978 -1.067 -1.734", "Zr 0.722 -0.339 -0.864", "O 2.550 0.540 0.274", "O -0.115 -0.687 1.036", "O 0.131 1.609 -0.957", "Si -3.124 0.961 0.203", "O -3.335 -0.331 -0.762", "O -2.427 2.215 -0.564", "O -2.373 0.585 1.596", "F -4.597 1.457 0.609", "O 1.450 0.779 2.696", "O 1.693 -2.375 -0.320", "O 1.932 -0.559 -2.435", "H -1.008 -1.226 -2.690", "H 3.374 0.029 0.271", "H -0.186 -1.578 1.408", "H -2.493 -0.680 -1.182", "H -1.450 2.087 -0.753", "H -1.508 0.089 1.472", "H 1.051 1.646 2.866", "H 0.719 2.337 -0.706", "H 0.752 0.258 2.218", "H 2.514 -2.639 -0.765", "H 1.776 -2.658 0.605", "H 2.605 -1.175 -2.750", "H 2.325 0.723 1.228"], "saddle 3": ["O -0.336 -2.511 2.234", "Zr -0.476 -1.551 0.495", "O -1.338 -3.008 -0.574", "O 1.522 -2.160 -0.280", "O 0.528 0.157 0.860", "Si 1.349 1.400 0.210", "O 2.659 2.072 0.972", "O 0.235 2.629 0.614", "O 1.201 1.555 -1.458", "F 2.785 -0.026 -0.357", "O -0.746 -0.425 -1.567", "O -2.359 -0.505 1.006", "O -2.373 2.053 0.645", "H 0.047 -2.182 3.060", "H -1.526 -3.174 -1.507", "H 1.604 -2.697 -1.082", "H 3.463 1.545 0.844", "H 0.459 3.523 0.320", "H 1.901 1.072 -1.925", "H -2.736 2.283 -0.224", "H -0.128 0.320 -1.755", "H -0.828 -0.943 -2.382", "H -3.215 -0.893 0.767", "H -2.411 0.501 0.848", "H 2.128 -1.340 -0.367", "H -1.408 2.306 0.604"], "intermediate 2": ["O -0.639 2.096 2.452", "Zr 0.350 1.323 0.902", "O 1.853 2.640 0.737", "O 1.519 0.382 -0.938", "O -0.925 -0.135 0.382", "Si -1.460 -1.003 -0.910", "O -0.281 -1.351 -2.083", "O -3.016 -1.618 -1.025", "O -1.937 0.460 -1.770", "F -0.996 -2.547 -0.087", "O 1.560 -0.120 2.071", "O -0.749 2.426 -0.698", "O 1.113 -2.611 1.519", "H -0.383 2.872 2.971", "H 2.524 2.894 0.091", "H 2.015 0.978 -1.519", "H 0.122 -2.225 -1.971", "H -3.101 -2.503 -0.643", "H -2.167 0.358 -2.703", "H 0.306 -2.610 0.947", "H 2.514 0.024 2.167", "H 1.412 -1.110 1.891", "H -0.263 3.016 -1.294", "H -1.258 1.737 -1.263", "H 1.008 -0.232 -1.520", "H 0.880 -3.142 2.296"], "saddle 4": ["O -1.151 2.769 -0.444", "Zr -0.386 1.072 -1.175", "O -1.070 1.206 -3.054", "O 0.307 -1.027 -1.890", "O 0.246 0.199 0.605", "Si 0.021 -1.167 1.625", "O 1.020 -0.512 2.807", "O 0.644 -2.202 0.427", "O -1.661 -0.915 1.678", "F -0.217 -2.586 2.648", "O 1.576 1.792 -1.494", "O -2.303 -0.075 -0.682", "O 2.530 1.145 0.639", "H -1.253 3.040 0.478", "H -1.262 0.581 -3.766", "H 0.456 -1.627 -1.103", "H 1.131 -1.091 3.574", "H 0.610 -3.144 0.647", "H -2.146 -1.602 2.157", "H 1.554 0.699 0.796", "H 2.062 1.551 -2.297", "H 2.283 1.531 -0.364", "H -2.251 -0.414 0.263", "H -3.143 0.398 -0.783", "H -0.219 -1.518 -2.539", "H 2.622 1.897 1.247"]}, "run_times": ["search by a learned potential (OrbMol-v2) plus a model of solvation (26 atoms): 615 s on 32 vCPUs (AMD EPYC).", "convergence of saddles, with the descents to their ends, by B3LYP-D4 in C-PCM water, in PySCF, 4 runs (26 atoms): 756 to 1,138 s each on 8 vCPUs (AMD EPYC, Intel Xeon).", "relaxation of the lowest candidates by B3LYP-D4 in C-PCM water, in PySCF, 5 runs (15 to 26 atoms): 377 to 658 s each on 8 vCPUs (AMD EPYC, Intel Xeon).", "search by a learned potential (OrbMol-v2) plus a model of solvation, 5 runs (11 to 26 atoms): 125 to 1,156 s each on 16 vCPUs (AMD EPYC).", "vibrations by B3LYP-D4 in C-PCM water, in PySCF, 8 runs (26 atoms): 501 to 740 s each on 32 vCPUs (AMD EPYC, Intel Xeon).", "def2-TZVPD single points in PySCF, in four functionals in SMD water, and in ωB97M-V also in C-PCM and a vacuum, 8 runs (26 atoms): 568 to 733 s each on 8 vCPUs (AMD EPYC, Intel Xeon).", "vibrations by B3LYP-D4 in C-PCM water, in PySCF (15 atoms): 196 s on 16 vCPUs (AMD EPYC).", "relaxation of the lowest candidates by B3LYP-D4 in C-PCM water, in PySCF, 8 runs (2 to 11 atoms): 12 to 136 s each on 4 vCPUs (AMD EPYC, Intel Xeon).", "vibrations by B3LYP-D4 in C-PCM water, in PySCF, 5 runs (2 to 11 atoms): 7 to 128 s each on 4 vCPUs (AMD EPYC, Intel Xeon).", "def2-TZVPD single points in PySCF, in four functionals in SMD water, and in ωB97M-V also in C-PCM and a vacuum, 6 runs (2 to 15 atoms): 11 to 393 s each on 4 vCPUs (AMD EPYC, Intel Xeon).", "search by a learned potential (OrbMol-v2) plus a model of solvation, 3 runs (2 to 9 atoms): 11 to 228 s each on 4 vCPUs (AMD EPYC)."]}